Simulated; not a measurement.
{"formula": "Ra2IBrF2", "space_group": "P4mm", "property": "spin–orbit splittings at the band edges", "method": {"name": "r²SCAN with spin–orbit coupling", "program": "dft", "known_error": "In our tests on 11 semiconductors with no atom heavier than tellurium, r²SCAN's split-off energies were typically 5% under the measured ones (in Carrier and Wei, arXiv:cond-mat/0403409), while its gaps are usually too narrow, and its spin splittings have had only one test against measurement (Sakano et al., arXiv:1205.3005)."}, "notes": ["The bands, and so the gap, were made self-consistent with spin–orbit coupling, with no atom moved.", "The remaining notes are on the crystal's structure and ground state.", "Nearly all the compounds of Ra from which the hull is built are copies of like elements' compounds, so a missing competing phase is likelier than usual.", "The gap of a halide in r²SCAN+rVV10 is typically 25 to 35% too narrow, by our tests.", "With spin–orbit coupling a gap in r²SCAN+rVV10 is usually too narrow, so it needn't be nearer the real one than the gap without."], "values": {"r²SCAN_gap_without_the_coupling_eV": 5.08, "r²SCAN_gap_with_the_coupling_eV": 4.75, "valence_top_at": "Γ", "conduction_bottom_at": "Γ", "valence_spin_splitting_meV": 0, "valence_spin_splitting_coefficient_α_eV_Å": "under 0.05", "conduction_spin_splitting_meV": 0, "conduction_spin_splitting_coefficient_α_eV_Å": "under 0.05"}, "structure": {"cell": {"a": 4.715, "c": 7.822}, "sites": [["Ra", "1a", 0, 0, 0], ["Ra", "1b", 0.5, 0.5, 0.3593], ["I", "1a", 0, 0, 0.5402], ["Br", "1b", 0.5, 0.5, 0.852], ["F", "2c", 0.5, 0, 0.183]], "relaxed_in": "r²SCAN+rVV10", "starting_structure": "a guess, made by putting other elements into another crystal's structure, with its cell estimated from like compounds, by learned potentials and a fit to DFT's volumes"}, "ground_state": {"method": "r²SCAN+rVV10", "program": "dft", "energy_above_hull_meV_per_atom": 11, "magnetic_order": "none"}, "notes_on_the_results": {"notes": ["Without the coupling, the valence edge at Γ has three levels within 125 meV. With it, the second pair of levels there lies 132 meV lower than the first, and the third 902 meV lower. The closest fit to one threefold level has a split-off energy of 829 meV. That doesn't count as a value, since without the coupling another level lies 769 meV lower, and the coupling here may be strong enough to mingle the two.", "Without the coupling, the conduction edge isn't a threefold level that lies clear of the other bands, so it gets no split-off energy.", "Spins at the valence edge: the band's two branches lie within 1 meV of each other. Near Γ they have no splitting that is linear in k, or one with a coefficient under 0.05 eV Å. The fit gives about 0.006, which is too small to be resolved here.", "Spins at the conduction edge: the band's two branches lie within 1 meV of each other. Near Γ they have no splitting that is linear in k, or one with a coefficient under 0.05 eV Å."]}, "run_times": {"this_property": ["r²SCAN single point, 2 runs (6 atoms): 10 s (75 k-points) and 16 s (216 k-points) on 4 vCPUs (Intel Xeon).", "r²SCAN single point with band energies, 2 runs (6 atoms, 75 k-points): 10 s (bands at 3 k-points) and 27 s (bands at 58 k-points) on 4 vCPUs (Intel Xeon).", "r²SCAN+SOC single point with band energies (6 atoms, 75 k-points, with a search for the band edges over many further k-points): 33 s on 16 vCPUs (AMD EPYC).", "Together these used 13 vCPU-minutes."]}}